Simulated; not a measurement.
{"formula": "CeRhIn5", "space_group": "P4/mmm", "property": "the elastic constants, and the bulk, shear and Young's moduli", "method": {"name": "small strains, starting from the crystal as relaxed in RPBE", "program": "our DFT code", "run_in": "RPBE", "as_run": ["Our DFT code strained the relaxed crystal, in RPBE."], "in_general": "The cell is strained slightly along each independent direction, its atoms are relaxed, and the elastic constants are read from the stresses, in the ground state's own method and magnetic order. The moduli are Hill's means for a dense polycrystal at 0 K. They say how a perfect crystal gives at first, and nothing of when it yields or breaks. Our DFT code, VASP or ABINIT gives the forces and stresses, and our own scripts fit the constants to them. Outside our DFT code they also relax the atoms, and they correct VASP's stress for its cutoff."}, "notes": ["Our DFT code strained the relaxed crystal, in RPBE."], "caution": "Some of these results are doubtful; see the notes after them.", "structure": {"cell": {"a": 4.766, "c": 7.659}, "sites": [["Ce", "1a", 0, 0, 0], ["Rh", "1b", 0, 0, 0.5], ["In", "1c", 0.5, 0.5, 0], ["In", "4i", 0, 0.5, 0.304]], "relaxed_in": "RPBE", "starting_structure": "a calculated one from the Materials Project"}, "values": {"bulk_modulus_in_GPa": null, "shear_modulus_in_GPa": null, "Young's_modulus_in_GPa": null}, "notes_on_the_results": {"notes": ["Stiffness: no reliable result. A strained cell lies 6.9 meV per atom higher than it would if its stress were linear in the strain, so the stresses give no reliable elastic constants. That can happen where a strain lets an open shell's orbitals or spins settle into another state, or where the crystal is near an instability.", "A linear fit to the stresses all the same gives, in GPa, C₁₁ = 118, C₁₂ = 36.8, C₁₃ = 41.2, C₃₃ = 106, C₄₄ = 36.7, C₆₆ = 34.6 (atoms relaxed under strains of about 2%, x along a and y in the plane of a and b). Hill's mean of those gives a bulk modulus of 64.5 GPa and a shear modulus of 36.4 GPa. These numbers may be far off, and don't count as results."]}, "run_times": {"this_calculation": ["Our DFT code, RPBE relaxation in a fixed cell for the elastic constants, 7 runs (14 atoms, 900 k-points, spin-polarised): from 1.7 min (1 step) to 13 min (4 steps) on 16 vCPUs, summing to 45 min."]}}